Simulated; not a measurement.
{"film": "amorphous In–W–Zn oxide (In:W:Zn = 3:1:2)", "defect": "one added H", "series": "Added H atoms in amorphous In–W–Zn oxide (In:W:Zn = 3:1:2), from site to site", "method": "Plane-wave PAW DFT in our DFT code, at the one k-point (¼, ¼, ¼) and at the film's own fixed lattice. r²SCAN found the structures, with the middle of a smooth cutoff at 330 eV in the searches and then at 540 eV. HSE06, DD-PBE0 and HISS are single points at those structures, at 510 eV. DD-PBE0 has 1/ε∞ = 0.254 of exact exchange, by the film's calculated ε∞, and HISS is a double range-separated hybrid. An even number of electrons was relaxed without spin, and then tested for a lower magnetic state in r²SCAN, but in the hybrids' single points only at saddles with a narrow gap, and where W has about a fifth or more of r²SCAN's highest filled level. \"HSE06, relaxed\" is no single point, but has each structure converged again in HSE06. At each charge DFT relaxed starting structures about the site, and for a full shell that stayed there a learned potential proposed more. The lowest form at the site was taken, which needn't be the lowest in the cell. Where hops were searched, it then settled, step by step, into any lower minimum that it reaches with its electrons kept, either over less than 0.2 eV or, if that minimum is no hop away, by a way no higher than its lowest hop. Values are for the settled form unless they say otherwise. No search was made for single electrons on one or two W ions, which r²SCAN may not hold. H was searched throughout one sphere, of radius 3.5 Å about an O, so its forms lie at different places. At +1 it's a hydroxyl. At −1 it was searched as H⁻ on metal, and separately as a hydroxyl beside two electrons that metals trap within 4.2 Å of the H, and a level takes the lower of those in each method unless it says otherwise. That second search mostly began by drawing two metals together as the O between them made way, or by making room for a lone pair on any Sn, Sb or Ge. It had no learned potential, hops or settling, so how fast its form arises is unknown, and charge 0 wasn't started from it. A formation energy has the Fermi level at the conduction edge, counts O from ½O₂ and H from ½H₂ at rest, and has Kumagai and Oba's correction for a charge's images. A level (q/q′) is the Fermi level at which those charges tie. Levels are counted from the same method's conduction edge in the perfect cell, with its atoms at rest, so a negative one is in the gap and a positive one in the band. That edge is at Γ, from a 2×2×2 mesh. Electrons that spread over more than a quarter of the atoms are the band's, and give no value. Atoms' shares and charges, lengths and harmonic wavenumbers are r²SCAN's. A free energy adds the ideal gas and three modes for each atom that comes or goes, and no other change in the film's vibrations or edges. To see whether the glass itself had relaxed, each full shell's form was undone, with any missing O put back in the best of up to 25 holes. A form one hop away wasn't, and may include such a gain. It's the end of one of the lowest few hops, and others may end lower. A metal counts as bonded to O and to H within 2.65 and 2.45 Å for In, 2.55 and 2.25 Å for W and 2.5 and 2.25 Å for Zn. A bond to O is broken or made if it passes that by 0.15 Å on both sides. Coordinates are in Å from the O, the vacant site, the H or the middle of two H.", "film's_making": "The film is modelled by 6 cubic and periodic cells of 155 atoms, with no surface and no hydrogen of their own. They're fully oxidised (In at +3, W at +6, Zn at +2), so no cation dopes them, and they have no carriers. A learned potential cooled each from a melt, at 30 K/ps from 1,900 to 700 K, at no pressure. Its cations began mixed at random, and cells so small can't show whether they would separate. r²SCAN relaxed the cells to zero pressure, though a cube keeps a shear stress, mostly of 1 to 2 GPa, and aged them: it put a vacancy (neutral, and +2) or a proton at each O, or a hydride beside each metal atom, relaxed, undid that and relaxed again, and kept forms that were over 0.04 eV lower with no O–O or metal–metal bond. A wider search can still find lower ones. A sputtered or ALD film isn't made so, and its structure may differ.", "known_errors": "A random sample of defects was repeated, across some tens of amorphous oxides of In or Sn with various other cations. At the same structures, 34 r²SCAN levels differed in VASP by 0.03 eV, and 70 formation energies by 0.05 (root mean squares; 2 and 4% of the gap). From each method's conduction edge, 136 levels lay on average 0.53 eV higher in r²SCAN than in the RPA with G₀W₀'s edge, and 0.38 higher in HSE06 (20 and 14% of G₀W₀'s gap). DD-PBE0's and HISS's differed from the RPA's by 2 and 4% of it (root mean squares), though their gaps are 19 and 23% wider. None of those was a one-electron level, or that of a hydroxyl's own search. At 16 sites in ten oxides with other cations than In, Ga and Zn, about 50% more starts were added to r²SCAN's search for a hydroxyl at −1. Fourteen kept their energy within 0.05 eV. One came out 0.09 eV higher, and one 0.74 lower, which lowers its level by about a third of r²SCAN's gap. The following tests are of the same methods in amorphous In–Ga–Zn oxides. At 34 sites r²SCAN's search was repeated with twice the effort and another seed. Of their 60 forms, 49 kept their energy within 0.05 eV. Seven came out lower, by up to 0.4 eV (about 30% of r²SCAN's gap), and four higher, by up to 0.75. Forms in five compositions were relaxed again in cells eight times as large, in r²SCAN at the lower cutoff and with no new search. Some bare vacancies then gave their electrons to the band, and fell by 0.4 to 1.5 eV (30% of r²SCAN's gap or more), so the small cell can hold forms that a film wouldn't. They were all three neutral ones whose filled level lay within 0.3 eV of the conduction edge, three of 13 from there to 0.7, and seven of nine at +1 within 0.6, but none of 13 deeper forms. With electrons kept at the defect, 39 levels moved by 0.05 eV (root mean square; 4% of that gap), and 81 formation energies by 0.06, but 20 others, in which more than five atoms move over 0.5 Å, by 0.18 (15%). Those tests were made before the hydroxyl was searched at −1. With about twice the starts its energy stayed within 0.05 eV at 17 of 24 sites, fell at six, by up to 0.3 eV (about 25% of r²SCAN's gap), and rose at one, by 0.4. A site then also starts from the whole cell's other minima, which lowered about one in eight, by a median of 0.3 eV and up to 1.2. Others may be missed by as much. In cells eight times as large, 20 forms with two electrons trapped beside one H were relaxed again too. Five of the nine whose filled level lay over r²SCAN's conduction edge or within 0.3 eV of it gave them to the band, but none of 11 deeper ones. With their electrons kept, their levels moved by 0.05 eV (root mean square; 3% of r²SCAN's gap). With the hydroxyl, 13 r²SCAN levels differed in VASP by 0.02 eV (2% of the gap), and 11 lay on average 0.57 eV over the RPA's, HSE06's 0.36 over, DD-PBE0's 0.04 under and HISS's 0.06 over (19, 12, 1 and 2% of G₀W₀'s gap). The correction for images puts its whole charge at the H, which by a model of two point charges lowers its level by about 0.02 eV.", "lab_check": "Nothing that this method gives for defects in this film has been checked against measurements. Against six measured amorphous oxides with Sn or Mg, HSE06's gaps were on average 31% too narrow, and HISS's and DD-PBE0's 12 and 15% off (root mean squares). What follows is of the same method in oxides of In, Ga and Zn alone. We found no measured thermodynamic level or formation energy of this defect in an amorphous film, so those and their trends with composition are unchecked. r²SCAN and HSE06 make H a shallow donor in crystalline ZnO, In₂O₃ and β-Ga₂O₃, as H or muonium is observed to be, while DD-PBE0 and HISS put its (+1/−1) level 0.3 eV under β-Ga₂O₃'s conduction edge. In dense amorphous InGaZnO₄ each method makes the lowest H⁺ stabler than the lowest H⁻ up to the conduction edge, in all eight cells, and in HSE06 no neutral atom was stable at any of 58 sites, as measured carriers and muons imply. A hydroxyl beside two trapped electrons, which was searched after that check, is stabler than the cell's lowest H⁺ at the edge in one of them in DD-PBE0 and HISS, and in none in r²SCAN or HSE06. With no bar set, H⁻'s filled level there (at the 50 or so sites where it stood out from the valence band) was on average 27% shallower in HSE06 than a measured state that grows with H but may be OH's, and 3 to 6% deeper in HISS and DD-PBE0. Five of hydrogen's harmonic wavenumbers in crystalline ZnO and In₂O₃ were 5.3% from measured ones in r²SCAN (root mean square, with the stretches' anharmonicity taken out), which just misses our bar of 5%. HSE06's gap of amorphous InGaZnO₄ is 21% under measured ones, and DD-PBE0's and HISS's are 8 to 9% over.", "cell": {"atoms": "In30 W10 Zn20 O95", "side_Å": 12.55, "film's_density_g/cm³": 6.67}, "site": "cell 6, site 67, an O that was chosen at random, apart from its cell's others, but its defect then led to a lower form of the cell, in which it needn't be a typical one", "cell's_gap_eV": {"r²SCAN": 1.91, "HSE06": 3.0, "DD-PBE0": 3.75, "HISS": 3.88, "HSE06, relaxed": 3.05}, "calculated_static_permittivity_in_the_correction": 18.7, "charges": [{"charge": "+1", "starting_structures": "55, of which 11 went to another place or bonding", "hydrogen_is": "a hydroxyl", "hydrogen": [{"nearest_O_Å": 0.998, "next_O_Å": 1.69, "between_those_O_Å": 2.68, "nearest_O's_metals": "In at 2.12 Å (6 O), In at 2.21 Å (6 O), In at 2.33 Å (6 O)", "Bader_charge_e": 0.62}], "from_the_chosen_site_Å": 1.82, "film's_change": {"furthest_move": "O by 0.92 Å", "move_over_0.5_Å": "1 O and 1 In", "bonds_broken": "1 In–O", "bonds_made": "3 In–O"}, "atoms_within_3.5_Å_xyz": "H 0.00 0.00 0.00; O 0.18 -0.23 0.95; O -0.51 0.61 -1.49; O -1.10 -2.16 -0.70; O 2.04 -1.09 -1.01; O 1.94 1.71 0.13; In -0.30 1.45 2.14; In 1.58 0.90 -1.93; In -1.06 -1.97 1.50; Zn -0.85 2.48 -1.22; In 2.19 -1.36 1.31; In -2.10 -0.75 -1.84; In 0.67 -2.56 -1.60; O -0.26 3.15 0.65; O 0.83 -2.92 1.33", "H's_wavenumbers_cm⁻¹": [3057, 1099, 1054], "formation_energy_eV": {"r²SCAN": -0.76, "HSE06": -0.56, "DD-PBE0": -0.22, "HISS": -0.25, "HSE06, relaxed": -0.58}, "of_which_the_images'_correction_in_r²SCAN_eV": 0.08}, {"charge": "0", "searched_without": "any start from the hydroxyl beside trapped electrons, which with one electron may be a form too, and the lowest", "starting_structures": "2, of which 1 trapped their charge elsewhere in the film and 1 gave electrons to the conduction band", "no_form": "r²SCAN found none here, and the hybrids weren't tried."}, {"charge": "−1", "searched_as": "H⁻ on metal", "starting_structures": "46, of which 6 went to another place or bonding, 6 trapped their charge elsewhere in the film and 2 gave electrons to the conduction band", "hydrogen_is": "H on metal", "hydrogen": [{"nearest_O_Å": 2.73, "its_metals": "In at 1.91 Å (5 O), In at 2.28 Å (5 O)", "Bader_charge_e": -0.5}], "from_the_chosen_site_Å": 3.47, "film's_change": {"furthest_move": "O by 2.62 Å", "move_over_0.5_Å": "2 O and 1 Zn", "bonds_broken": "4 In–O and 3 Zn–O", "bonds_made": "3 In–O and 4 Zn–O"}, "atoms_within_3.5_Å_xyz": "H 0.00 0.00 0.00; In -1.64 -0.97 -0.19; In 2.27 -0.01 0.22; In -0.99 2.32 -0.33; O 1.77 1.83 -0.99; O -2.40 0.97 -1.05; O -1.99 -0.97 2.00; O 1.98 1.53 1.63; O -1.19 1.97 1.97; Zn 0.42 1.22 2.76; O -0.96 -2.93 -0.19; O 2.40 -1.93 -0.33; Zn 1.03 1.06 -2.76; O -1.60 -1.19 -2.44; O -0.50 2.17 -2.54; O 1.34 -0.80 -3.10", "H's_wavenumbers_cm⁻¹": [1230, 636, 597], "formation_energy_eV": {"r²SCAN": 0.54, "HSE06": 0.44, "DD-PBE0": 0.09, "HISS": 0.12, "HSE06, relaxed": 0.39}, "of_which_the_images'_correction_in_r²SCAN_eV": 0.02, "to_add_for_a_free_energy_eV": {"for its H, against 0.05 bar of H₂": {"100 °C": 0.27}}}, {"charge": "−1", "searched_as": "a hydroxyl beside two trapped electrons", "starting_structures": "100, of which 20 gave electrons to the conduction band, 27 trapped their charge elsewhere in the film and 16 went to another place or bonding", "hydrogen_is": "a hydroxyl", "hydrogen": [{"nearest_O_Å": 1.015, "next_O_Å": 1.58, "between_those_O_Å": 2.59, "nearest_O's_metals": "Zn at 1.96 Å (4 O), In at 2.20 Å (6 O), In at 2.52 Å (5 O)", "Bader_charge_e": 0.61}], "trapped_electrons": {"in_a_bond_or_lone_pair_whose_level_is_mixed_with_r²SCAN's_highest_valence_state,_or_lies_under_it": "In with 5 O (and gains 0.60 e), In with 3 O (and gains 0.49 e)", "closest_of_those_metals": "In–In at 2.77 Å, against 3.30 in the perfect film"}, "from_the_chosen_site_Å": 1.39, "film's_change": {"furthest_move": "O by 3.23 Å", "move_over_0.5_Å": "6 O, 1 Zn and 1 In", "bonds_broken": "6 In–O, 1 W–O and 3 Zn–O", "bonds_made": "5 In–O, 1 W–O and 5 Zn–O"}, "atoms_within_3.5_Å_xyz": "H 0.00 0.00 0.00; O -0.27 0.41 -0.89; O 0.52 -0.62 1.36; In 1.81 0.75 -1.49; Zn -0.66 2.32 -0.74; In 0.40 1.31 2.13; In -1.85 -1.55 -0.84; O 2.23 -1.31 -0.74; O 2.05 1.63 0.60; O -1.71 1.52 1.81; In 0.65 -2.68 -1.24; In -0.63 -2.20 2.22; In 2.47 -1.62 1.55; O -3.28 -0.02 -0.63; O -2.53 -1.74 1.41; O 0.09 3.28 0.89; O 1.09 2.80 -1.60", "H's_wavenumbers_cm⁻¹": [2710, 1256, 1141], "trapped_electrons'_Kohn–Sham_level_eV": {"HSE06": -2.55, "DD-PBE0": -3.27, "HISS": -3.14, "HSE06, relaxed": -2.63}, "formation_energy_eV": {"r²SCAN": -1.25, "HSE06": -1.53, "DD-PBE0": -1.87, "HISS": -1.74, "HSE06, relaxed": -1.56}, "relaxed_at_+1,_in_r²SCAN_at_the_lower_cutoff": {"over_the_form_given_at_+1_eV": 1.32, "film's_furthest_atom_from_its_first_place_Å": 3.2}}], "level_(+1/−1)_from_the_conduction_edge_eV": {"r²SCAN": -0.24, "HSE06": -0.49, "DD-PBE0": -0.83, "HISS": -0.75, "HSE06, relaxed": -0.49}, "that_level_with_each_form_at_−1_eV": {"searched as H⁻ on metal": {"r²SCAN": 0.65, "HSE06": 0.5, "DD-PBE0": 0.16, "HISS": 0.18, "HSE06, relaxed": 0.49}, "searched as a hydroxyl beside two trapped electrons": {"r²SCAN": -0.24, "HSE06": -0.49, "DD-PBE0": -0.83, "HISS": -0.75, "HSE06, relaxed": -0.49}}, "stable_charge_at_the_conduction_edge,_before_any_hop": {"r²SCAN": "−1", "HSE06": "−1", "DD-PBE0": "−1", "HISS": "−1", "HSE06, relaxed": "−1"}, "those_methods_agree_on_it": true, "notes": ["Adding this defect and undoing it lowered the cell by 0.11 eV in r²SCAN, so the search began again from the lower cell, in which the chosen O may have moved, and all values are counted from that.", "In the first form at −1, a start whose charge was trapped further off, and so doesn't count as this defect's, lay 1.1 eV lower in the search.", "In the first form at −1, the film doesn't go back once the defect is undone, but in r²SCAN stays 1.28 eV over where it began.", "In the second form at −1, the film doesn't go back once the defect is undone, but in r²SCAN stays 1.10 eV over where it began."], "note_on_the_runs": "A run of rough relaxations has up to four, with the time of all and the steps of the longest.", "run_times": ["rough r²SCAN relaxations of a search, in our DFT code, 89 runs (155 to 156 atoms): 74 to 4,223 s each on 4 vCPUs (AMD EPYC, AMD EPYC 9755, Intel Xeon).", "relaxations with a learned potential, and not DFT, 4 runs (156 atoms): 4 to 8 s each on one shared H100.", "r²SCAN relaxation and single point, in our DFT code, 7 runs (155 to 156 atoms): 223 to 517 s each on 8 vCPUs (AMD EPYC, AMD EPYC 9755, Intel Xeon).", "single points in HSE06, DD-PBE0, HISS, with the search for lower states, in our DFT code (156 atoms): 793 s on 16 vCPUs (AMD EPYC).", "HSE06 relaxation and single point, in our DFT code, 4 runs (155 to 156 atoms): 23 to 48 s each on one H100.", "r²SCAN force constants by finite differences, in our DFT code, 3 runs (156 atoms): 260 to 512 s each on 8 vCPUs (AMD EPYC 9755, Intel Xeon).", "single points in HSE06, DD-PBE0, HISS, with the search for lower states, in our DFT code, 3 runs (155 to 156 atoms): 41 to 48 s each on one H100.", "the molecule H₂ in each method, in our DFT code (2 atoms): 42 s on one H200.", "single points in r²SCAN, HSE06, DD-PBE0, HISS, with the search for lower states, in our DFT code (155 atoms): 147 s on one H100.", "single points in HSE06, with the search for lower states, in our DFT code (155 atoms): 34 s on one H100."]}